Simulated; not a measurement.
{"formula": "CaPtAuSb2", "space_group": "P2_1/m", "property": "Mössbauer parameters", "of": {"nucleus": "197Au"}, "method": {"name": "r²SCAN", "program": "dft", "known_error": "Those of linear gold(I) were 11 to 38% too small, and those of square-planar gold(III) up to 1.9 mm/s off, most of all where the measured one is near zero."}, "notes": ["Spin–orbit coupling is left out, which can move the gradients at and beside Pt, Au and Sb. In our tests it moved some heavy elements' by next to nothing, and Bi's in Bi₂Se₃ by over half."], "structure": {"cell": {"a": 4.83, "b": 4.564, "c": 10.752, "beta": 90.99}, "sites": [["Ca", "2e", 0.1939, 0.25, 0.2459], ["Pt", "2e", 0.2503, 0.25, 0.6212], ["Au", "2e", 0.8157, 0.25, -0.0013], ["Sb", "2e", 0.3189, 0.25, 0.862], ["Sb", "2e", 0.7485, 0.25, 0.5086]], "relaxed_in": "r²SCAN", "starting_structure": "a calculated one from the Open Quantum Materials Database"}, "values": {"sites": {"Au": {"isomer_shift_mm_per_s": null, "quadrupole_splitting_mm_per_s": 0.33, "Vzz_1e21_V_per_m2": 3.03, "asymmetry": 0.26, "Vzz_axis": "towards a neighbouring Sb"}}}, "ground_state": {"method": "r²SCAN", "program": "dft", "energy_above_hull_meV_per_atom": 110, "magnetic_order": "none"}, "notes_on_the_results": {"notes": ["The parameters are for atoms at rest. Velocities are for the γ ray of 77.3 keV. The splitting has the sign of eQVzz, for the ground level's tabulated quadrupole moment Q of +547 mb (Stone, IAEA, INDC(NDS)-0833, 2021).", "At Au the isomer shift comes out as +1.59 mm/s.", "At Au, a coarser mesh of k-points changes the quadrupole splitting by 0.02 mm/s.", "By Löwdin's projections in the DFT code, Au's d orbitals hold 9.70 electrons, and dxy + dx²−y² − (dxz + dyz)/2 − dz² is +0.01, with z along the axis of Vzz. These counts move charge from anions to cations, so they compare only between sites with like neighbours, and to about 0.03 electron. A positive imbalance makes Vzz more positive, but uneven p orbitals, which aren't counted, often outweigh it.", "The isomer shift is against a source in Pt, from the density at the nucleus by a straight line that is fitted to the measured shifts of 12 sites. It misses those by nearly a fifth of their range, so the shift isn't given as a value."]}, "run_times": {"this_property": ["r²SCAN single point with electric field gradients (10 atoms, 1,690 k-points): 3.0 min on 16 vCPUs (Intel Xeon).", "r²SCAN single point with electric field gradients on a coarser k-mesh as a check (10 atoms, 756 k-points): 2.7 min on 4 vCPUs (Intel Xeon).", "r²SCAN single point (10 atoms, 384 k-points): 24 s on 16 vCPUs (Intel Xeon).", "Together these used 65 vCPU-minutes."]}}